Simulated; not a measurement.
{"film": "amorphous In–Zn oxide (In:Zn = 2:1)", "defect": "one added H", "series": "Added H atoms in amorphous In–Zn oxide (In:Zn = 2:1), from site to site", "method": "Plane-wave PAW DFT in our DFT code, at the one k-point (¼, ¼, ¼) and at the film's own fixed lattice. r²SCAN found the structures, with the middle of a smooth cutoff at 330 eV in the searches and then at 540 eV. HSE06, DD-PBE0 and HISS are single points at those structures, at 510 eV. DD-PBE0 has 1/ε∞ = 0.246 of exact exchange, by the film's calculated ε∞, and HISS is a double range-separated hybrid. An even number of electrons was relaxed without spin, and then tested for a lower magnetic state in r²SCAN, but in the hybrids only at saddles with a narrow gap. \"HSE06, relaxed\" is no single point, but has each structure converged again in HSE06. At each charge DFT relaxed starting structures about the site, and for a full shell that stayed there a learned potential proposed more. The lowest form at the site was taken, which needn't be the lowest in the cell. Where hops were searched, it then settled, step by step, into any lower minimum that it reaches with its electrons kept, either over less than 0.2 eV or, if that minimum is no hop away, by a way no higher than its lowest hop. Values are for the settled form unless they say otherwise. H was searched throughout one sphere, of radius 3.5 Å about an O, so its forms lie at different places. At +1 it's a hydroxyl. At −1 it was searched as H⁻ on metal, and separately as a hydroxyl beside two electrons that metals trap within 4.2 Å of the H, and a level takes the lower of those in each method unless it says otherwise. That second search mostly began by drawing two metals together as the O between them made way. It had no learned potential, hops or settling, so how fast its form arises is unknown, and charge 0 wasn't started from it. A hop moves an O or H by over 1.5 Å to another site, or changes what an H is bonded to. It keeps any trapped electrons at every minimum and saddle on its way, and in r²SCAN has a barrier back of at least 0.15 eV. Its barrier is r²SCAN's highest saddle over the start, with no zero-point energy or correction for images. Where it has several, those within 0.1 eV of that one were tested too, and some lower ones, as where its prefactor is large. Its rate adds the waiting time over any of them that lengthens the wait by a quarter or more in some method. An untested one may still be the slowest. A rate is along that one way, and counts no time in any minimum but the start. A hop's end may fall further. A single hop may be undone, so these aren't the activation energies of diffusion. Climbing-image nudged elastic bands (NEBs) ran towards the likeliest neighbouring minima. A saddle was sought at each hump, and any that converged was relaxed down both sides, until saddles, or NEBs with no hump, joined the two ends, or a few rounds had run. The lowest hops found are given, with each sort of end in turn. Rates are from harmonic transition-state theory with quantum modes and no thermal expansion, times Skodje and Truhlar's tunnelling factor for a parabolic barrier. A prefactor is one saddle's rate divided by exp(−barrier/kT), so it includes the zero-point energy, which the barrier leaves out. Every method's rate has r²SCAN's prefactor, in which any other mode within 15 cm⁻¹ of zero counts as 15. The modes are the whole cell's, at the lower cutoff. Structures and charges are r²SCAN's. In, Ga and Zn count as bonded to O within 2.65, 2.35 and 2.5 Å, and to H within 2.45, 2.2 and 2.25. A bond to O is broken or made if it passes that by 0.15 Å on both sides. Coordinates are in Å from the O, the vacant site, the H or the middle of two H.", "film's_making": "The film is modelled by 8 cubic, periodic and stoichiometric cells of 168 atoms, with no surface and no hydrogen of their own. A learned potential cooled each from a melt, at 30 K/ps from 1,900 to 700 K, at no pressure. Most compositions were cooled more slowly, but those like this one then tend to crystallise. r²SCAN relaxed the cells to zero pressure, though a cube keeps a shear stress of about 1 GPa, and aged them: it put a vacancy (neutral, and +2) or a proton at each O, or a hydride beside each metal atom, relaxed, undid that and relaxed again, and kept any form that was over 0.04 eV lower with no O–O or metal–metal bond. A wider search can still find lower ones. A sputtered or ALD film isn't made so, and its structure may differ.", "known_errors": "At 34 sites r²SCAN's search was repeated with twice the effort and another seed. Of their 50 lowest barriers, 37 stayed within 0.05 eV. The rest moved by a median of 24%, and three several-fold, mostly as the defect began in another form. At the full cutoff and with opposite finite differences, 12 hops' r²SCAN prefactors moved by 0.08 of a decade (root mean square; 20%), but the harmonic approximation itself wasn't tested. Converged again in cells eight times as large, in r²SCAN at the lower cutoff, 61 barriers moved by 0.10 eV (root mean square; 12% of their mean), and most where the defect rearranges the film widely. Nine more had saddles whose filled level lay over r²SCAN's conduction edge or within 0.3 eV of it, and at least four of those ionised. Even with their electrons kept at the defect, the nine fell by 25% on average (17% in HSE06 at those structures), and two by over 75%. At the same structures, 31 r²SCAN barriers differed in VASP by 0.05 eV (root mean square; 6%). Against the RPA at the same structures, 36 barriers of defects with H were on average 12% lower in r²SCAN, and 7 to 8% in HSE06 and DD-PBE0, while HISS's scattered by 12%. For 24 of bare vacancies, the root mean square difference was 5% in HSE06 and DD-PBE0, 10% in r²SCAN and 14% in HISS. ", "lab_check": "We found no measurement of single hops in a film, or of H⁻'s, so only H⁺'s long-range diffusion was tested. For H⁺ in crystalline In₂O₃, HSE06's diffusivity at 450 °C was 6 times the measured one, within our bar of 30 times, but its activation energy was 44% (0.21 eV) too high, which misses our bar of 25%. In amorphous InGaZnO₄, HSE06's diffusivity (a geometric mean of eight cells) was off from four measured ones by a factor of 12 (from the logarithms' root mean square), within the bar of 30, being about 12 times too low at 100 °C and 19 times too high at 400. Its activation energy was 54% (0.44 eV) over the slope through those four, which misses the bar of 25%, and the other methods' were 46 to 68% over. The search was widened after the first comparison, in which HSE06 had a factor of 14 and 61%. The four are from one study, by way of a later paper's figure, of films rich in H whose ratio we took to be 1:1:1, and don't lie on one line: deuterium's slope up to 200 °C is 0.89 eV, and H's from 300 °C is 1.29. In crystalline ZnO, where we set no bar as measured slopes disagree, HSE06's diffusivity at 300 °C was about 85 times two measured ones, which traps may lower. Models of films' anneals and transistors' drift that were built on like calculations have missed their tests against measurements.", "cell": {"atoms": "In48 Zn24 O96", "side_Å": 13.03, "film's_density_g/cm³": 6.48}, "site": "cell 3, site 156, an O that was chosen at random, apart from its cell's others, but its defect then led to a lower form of the cell, in which it needn't be a typical one", "charges": [{"charge": "+1", "start": {"hydrogen_is": "a hydroxyl", "hydrogen": [{"nearest_O_Å": 0.967, "next_O_Å": 2.71, "between_those_O_Å": 3.62, "nearest_O's_metals": "Zn at 2.02 Å (4 O), Zn at 2.09 Å (4 O), In at 2.33 Å (6 O)", "Bader_charge_e": 0.54}]}, "search": "19 relaxations at neighbouring places, 43 NEBs and 54 saddles", "hops": [{"hop": "the proton moves to another O", "saddles_on_the_way": 1, "H_moves_Å": [1.81], "film's_change": {"furthest_move": "Zn by 0.66 Å", "move_over_0.5_Å": "1 Zn", "bonds_broken": "1 Zn–O"}, "saddle": {"its_unstable_mode_moves_most": "H", "hydrogen": [{"nearest_O_Å": 1.207, "next_O_Å": 1.25, "between_those_O_Å": 2.43, "nearest_O's_metals": "In at 2.19 Å (5 O), In at 2.24 Å (6 O), Zn at 2.31 Å (4 O), In at 2.49 Å (5 O)", "Bader_charge_e": 0.59}], "atoms_within_3.5_Å_of_the_moving_H_xyz": "H 0.00 0.00 0.00; O 1.01 0.04 -0.67; O -1.20 -0.05 0.35; Zn -1.06 0.66 -1.48; In 2.20 -0.77 0.99; In -1.12 -2.26 0.46; O -0.22 -2.37 -1.40; O 0.68 -2.10 1.71; O 1.50 0.38 2.69; In 1.55 -1.22 -2.44; O 1.13 2.95 -0.04; Zn -0.29 -0.86 3.07; Zn -2.92 0.90 0.98; O -1.36 2.54 -1.50; In 2.42 1.95 -1.40; In 1.74 2.28 1.86; O 3.22 1.08 0.47; Zn -0.87 3.33 0.19; O -2.04 -0.36 -2.76", "imaginary_wavenumber_cm⁻¹": 1021}, "end": {"hydrogen_is": "a hydroxyl", "hydrogen": [{"nearest_O_Å": 0.999, "next_O_Å": 1.68, "between_those_O_Å": 2.68, "nearest_O's_metals": "In at 2.15 Å (5 O), In at 2.20 Å (6 O), In at 2.44 Å (5 O)", "Bader_charge_e": 0.6}]}, "end_over_the_start_eV": {"r²SCAN": 0.72, "HSE06": 0.68, "DD-PBE0": 0.68, "HISS": 0.68, "HSE06, relaxed": 0.66}, "barrier_eV": {"r²SCAN": 0.89, "HSE06": 0.88, "DD-PBE0": 0.89, "HISS": 0.95, "HSE06, relaxed": 0.86}, "barrier's_range_across_methods": {"eV": 0.09, "percent_of_their_mean": 10}, "repeats": [{"method": "Exact exchange with RPA correlation in our DFT code, on r²SCAN's orbitals, with a screening cutoff of 200 eV and at the same k-point and structures. The program warns of so coarse a mesh, but in one InGaZnO₄ cell a 2×2×2 one moved a level and two barriers by under 0.01 eV (about 1% of a barrier).", "barrier_eV": 0.96}], "zero-point_change_eV": -0.13, "rates": {"100 °C": {"prefactor_THz": 1800.0, "log10_of_the_rate_per_second": {"r²SCAN": 3.2, "HSE06": 3.4, "DD-PBE0": 3.3, "HISS": 2.5, "HSE06, relaxed": 3.7}, "range_in_decades": 1.2, "H's_rate_over_D's": 3.4}, "250 °C": {"prefactor_THz": 590.0, "log10_of_the_rate_per_second": {"r²SCAN": 6.2, "HSE06": 6.3, "DD-PBE0": 6.2, "HISS": 5.7, "HSE06, relaxed": 6.5}, "range_in_decades": 0.8, "H's_rate_over_D's": 2.6}, "400 °C": {"prefactor_THz": 320.0, "log10_of_the_rate_per_second": {"r²SCAN": 7.8, "HSE06": 7.9, "DD-PBE0": 7.9, "HISS": 7.4, "HSE06, relaxed": 8.1}, "range_in_decades": 0.6, "H's_rate_over_D's": 2.2}}}, {"hop": "the proton moves to another O", "saddles_on_the_way": 3, "at_the_highest": "H turns on its O", "H_moves_Å": [3.2], "film's_change": {"furthest_move": "In by 0.64 Å", "move_over_0.5_Å": "1 In and 1 Zn", "bonds_broken": "1 In–O and 2 Zn–O", "bonds_made": "1 In–O"}, "saddle": {"its_unstable_mode_moves_most": "H", "hydrogen": [{"nearest_O_Å": 0.977, "next_O_Å": 2.07, "between_those_O_Å": 2.89, "nearest_O's_metals": "Zn at 2.01 Å (4 O), Zn at 2.04 Å (4 O), Zn at 2.26 Å (5 O), Zn at 2.28 Å (5 O)", "Bader_charge_e": 0.57}], "atoms_within_3.5_Å_of_the_moving_H_xyz": "H 0.00 0.00 0.00; O -0.69 -0.03 0.69; Zn 0.46 -1.94 0.22; O 2.03 -0.37 -0.22; Zn -0.95 1.94 0.36; O -0.70 -0.85 -2.33; O 0.89 2.65 0.03; Zn -2.43 -0.99 1.18; Zn -2.27 0.14 -1.79; O -1.59 1.97 -1.42; Zn -0.52 0.62 2.85; In 2.38 1.56 -1.02; O 1.04 -2.01 2.05; O -1.25 -2.80 -0.41; O 1.43 1.01 2.58; In 2.74 -0.48 1.87; O 1.39 -2.90 -1.25; O -1.04 2.52 2.18", "imaginary_wavenumber_cm⁻¹": 418}, "end": {"hydrogen_is": "a hydroxyl", "hydrogen": [{"nearest_O_Å": 0.986, "next_O_Å": 1.85, "between_those_O_Å": 2.78, "nearest_O's_metals": "Zn at 1.97 Å (4 O), Zn at 2.00 Å (4 O), Zn at 2.02 Å (5 O)", "Bader_charge_e": 0.59}]}, "end_over_the_start_eV": {"r²SCAN": 0.53, "HSE06": 0.47, "DD-PBE0": 0.47, "HISS": 0.41, "HSE06, relaxed": 0.45}, "barrier_eV": {"r²SCAN": 0.94, "HSE06": 0.93, "DD-PBE0": 0.93, "HISS": 0.88, "HSE06, relaxed": 0.92}, "barrier's_range_across_methods": {"eV": 0.06, "percent_of_their_mean": 6}, "zero-point_change_eV": 0.0, "rates": {"100 °C": {"prefactor_THz": 25.0, "log10_of_the_rate_per_second": {"r²SCAN": 0.7, "HSE06": 0.8, "DD-PBE0": 0.8, "HISS": 1.5, "HSE06, relaxed": 1.0}, "range_in_decades": 0.8, "H's_rate_over_D's": 1.5}, "250 °C": {"prefactor_THz": 25.0, "log10_of_the_rate_per_second": {"r²SCAN": 4.3, "HSE06": 4.4, "DD-PBE0": 4.4, "HISS": 4.9, "HSE06, relaxed": 4.6}, "range_in_decades": 0.6, "H's_rate_over_D's": 1.4}, "400 °C": {"prefactor_THz": 25.0, "log10_of_the_rate_per_second": {"r²SCAN": 6.3, "HSE06": 6.4, "DD-PBE0": 6.4, "HISS": 6.8, "HSE06, relaxed": 6.5}, "range_in_decades": 0.4, "H's_rate_over_D's": 1.4}}}, {"hop": "the proton moves to another O", "saddles_on_the_way": 3, "H_moves_Å": [3.06], "film's_change": {"furthest_move": "O by 0.29 Å", "bonds_broken": "1 In–O"}, "saddle": {"its_unstable_mode_moves_most": "H", "hydrogen": [{"nearest_O_Å": 0.976, "next_O_Å": 1.94, "between_those_O_Å": 2.67, "nearest_O's_metals": "In at 2.18 Å (5 O), In at 2.18 Å (6 O), In at 2.51 Å (5 O)", "Bader_charge_e": 0.59}], "atoms_within_3.5_Å_of_the_moving_H_xyz": "H 0.00 0.00 0.00; O 0.83 0.49 -0.16; O -0.59 -1.68 -0.76; O -1.74 0.54 1.01; Zn -1.57 1.34 -0.68; In 1.30 -0.60 -1.98; In -1.54 -1.62 1.09; In 1.86 -0.12 1.66; O 0.31 -1.44 2.30; O -2.41 0.34 -2.11; O 2.20 -2.21 -0.94; In 2.04 2.58 -0.84; O 1.67 1.48 -2.56; O 2.81 1.74 1.07", "imaginary_wavenumber_cm⁻¹": 267}, "end": {"hydrogen_is": "a hydroxyl", "hydrogen": [{"nearest_O_Å": 1.0, "next_O_Å": 1.62, "between_those_O_Å": 2.62, "nearest_O's_metals": "In at 2.11 Å (6 O), In at 2.23 Å (6 O), In at 2.29 Å (6 O)", "Bader_charge_e": 0.59}]}, "end_over_the_start_eV": {"r²SCAN": 0.46, "HSE06": 0.37, "DD-PBE0": 0.38, "HISS": 0.32, "HSE06, relaxed": 0.36}, "barrier_eV": {"r²SCAN": 0.95, "HSE06": 0.87, "DD-PBE0": 0.87, "HISS": 0.8, "HSE06, relaxed": 0.84}, "barrier's_range_across_methods": {"eV": 0.15, "percent_of_their_mean": 17}, "zero-point_change_eV": 0.01, "other_saddles_that_slow_it": [{"over_r²SCAN's_highest_eV": {"r²SCAN": -0.04, "HSE06": -0.03, "DD-PBE0": -0.02, "HISS": 0.01}, "imaginary_wavenumber_cm⁻¹": 970, "zero-point_change_eV": -0.09, "prefactor_THz": {"100 °C": 560.0, "250 °C": 220.0, "400 °C": 130.0}}], "rates": {"100 °C": {"prefactor_THz": 62.0, "log10_of_the_rate_per_second": {"r²SCAN": 1.0, "HSE06": 2.0, "DD-PBE0": 2.0, "HISS": 3.0, "HSE06, relaxed": 2.4}, "range_in_decades": 2.0, "H's_rate_over_D's": 1.4}, "250 °C": {"prefactor_THz": 69.0, "log10_of_the_rate_per_second": {"r²SCAN": 4.7, "HSE06": 5.4, "DD-PBE0": 5.3, "HISS": 6.0, "HSE06, relaxed": 5.7}, "range_in_decades": 1.4, "H's_rate_over_D's": 1.4}, "400 °C": {"prefactor_THz": 71.0, "log10_of_the_rate_per_second": {"r²SCAN": 6.6, "HSE06": 7.2, "DD-PBE0": 7.2, "HISS": 7.7, "HSE06, relaxed": 7.4}, "range_in_decades": 1.0, "H's_rate_over_D's": 1.5}}, "notes": ["Its rates, and H's over D's (in r²SCAN), count the other saddle given too, while the barrier and the prefactor beside them are those of r²SCAN's highest alone. A height over it is from single points at both saddles, as the search left them, with spin tested only at a narrow gap. Relaxed HSE06 takes HSE06's."]}]}, {"charge": "−1", "start": {"hydrogen_is": "H on metal", "hydrogen": [{"nearest_O_Å": 2.518, "its_metals": "Zn at 1.81 Å (3 O), In at 1.85 Å (4 O)", "Bader_charge_e": -0.45}]}, "search": "22 relaxations at neighbouring places, 11 NEBs and 17 saddles", "ionising": "It can give electrons to the conduction band, as it becomes a hydroxyl. In r²SCAN the lowest such way found has its top 0.78 eV over the start. That is only an upper bound, and has no rate, since the band lies well over its true edge at this k-point.", "hops": [{"hop": "H moves among the metals", "saddles_on_the_way": 1, "H_moves_Å": [2.6], "film's_change": {"furthest_move": "O by 1.71 Å", "move_over_0.5_Å": "6 O and 3 Zn", "bonds_broken": "2 In–O and 4 Zn–O", "bonds_made": "2 In–O and 5 Zn–O"}, "saddle": {"its_unstable_mode_moves_most": "H", "hydrogen": [{"nearest_O_Å": 2.327, "its_metals": "Zn at 1.59 Å (3 O), In at 2.28 Å (5 O), In at 2.45 Å (5 O)", "Bader_charge_e": -0.43}], "atoms_within_3.5_Å_of_the_moving_H_xyz": "H 0.00 0.00 0.00; Zn 0.66 -0.01 1.44; In -1.79 -1.42 -0.08; O 1.00 1.04 -1.83; In -0.80 1.96 -1.23; O -2.32 0.65 -0.45; Zn 0.74 -0.83 -2.25; O -0.91 -1.42 1.86; O -0.68 -2.08 -1.72; O 2.64 0.17 0.89; Zn 2.39 1.58 -0.61; O 0.62 1.40 2.75; O 1.99 -2.22 -1.13; O -1.53 3.09 0.55", "imaginary_wavenumber_cm⁻¹": 81}, "end": {"hydrogen_is": "H on metal", "hydrogen": [{"nearest_O_Å": 2.592, "its_metals": "Zn at 1.59 Å (3 O), In at 2.26 Å (5 O)", "Bader_charge_e": -0.44}]}, "end_over_the_start_eV": {"r²SCAN": -0.02, "HSE06": -0.03, "DD-PBE0": -0.03, "HISS": -0.08}, "barrier_eV": {"r²SCAN": 0.69, "HSE06": 0.67, "DD-PBE0": 0.67, "HISS": 0.73, "HSE06, relaxed": 0.66}, "barrier's_range_across_methods": {"eV": 0.07, "percent_of_their_mean": 11}, "repeats": [{"method": "Exact exchange with RPA correlation in our DFT code, on r²SCAN's orbitals, with a screening cutoff of 200 eV and at the same k-point and structures. The program warns of so coarse a mesh, but in one InGaZnO₄ cell a 2×2×2 one moved a level and two barriers by under 0.01 eV (about 1% of a barrier).", "barrier_eV": 0.66}], "zero-point_change_eV": -0.01, "rates": {"100 °C": {"prefactor_THz": 5.4, "log10_of_the_rate_per_second": {"r²SCAN": 3.4, "HSE06": 3.7, "DD-PBE0": 3.7, "HISS": 2.8, "HSE06, relaxed": 3.8}, "range_in_decades": 1.0, "H's_rate_over_D's": 0.9}, "250 °C": {"prefactor_THz": 5.8, "log10_of_the_rate_per_second": {"r²SCAN": 6.1, "HSE06": 6.3, "DD-PBE0": 6.3, "HISS": 5.7, "HSE06, relaxed": 6.4}, "range_in_decades": 0.7, "H's_rate_over_D's": 1.0}, "400 °C": {"prefactor_THz": 6.0, "log10_of_the_rate_per_second": {"r²SCAN": 7.6, "HSE06": 7.8, "DD-PBE0": 7.8, "HISS": 7.3, "HSE06, relaxed": 7.8}, "range_in_decades": 0.5, "H's_rate_over_D's": 1.0}}, "notes": ["At the end, relaxing in HSE06 led to another structure, with a move of 1.5 Å, so that has no value."]}, {"hop": "from H on metal to a hydroxyl", "saddles_on_the_way": 1, "H_moves_Å": [1.99], "film's_change": {"furthest_move": "In by 0.65 Å", "move_over_0.5_Å": "1 In", "bonds_broken": "1 In–O", "bonds_made": "2 In–O"}, "saddle": {"its_unstable_mode_moves_most": "H", "hydrogen": [{"nearest_O_Å": 1.627, "its_metals": "In at 1.73 Å (4 O)", "Bader_charge_e": -0.09}], "atoms_within_3.5_Å_of_the_moving_H_xyz": "H 0.00 0.00 0.00; O -1.52 -0.24 0.51; In 0.58 1.43 -0.80; In -1.06 -2.27 0.70; O -0.43 2.45 1.19; O 0.30 -2.64 -0.90; Zn 1.75 -1.53 -1.59; Zn -2.17 1.33 1.52; Zn 1.82 -0.84 2.27; O 2.64 0.20 -1.51; O 0.30 -1.97 2.36; O 0.48 -0.88 -3.12; In -3.19 -0.14 -0.90; O -0.71 2.19 -2.40", "imaginary_wavenumber_cm⁻¹": 856}, "end": {"hydrogen_is": "a hydroxyl", "hydrogen": [{"nearest_O_Å": 0.981, "next_O_Å": 2.55, "between_those_O_Å": 2.89, "nearest_O's_metals": "Zn at 2.08 Å (5 O), In at 2.17 Å (6 O), In at 2.31 Å (6 O)", "Bader_charge_e": 0.48}], "trapped_electrons": {"of_the_highest_filled_level": "In with 4 O has 19% (and gains 0.72 e)"}}, "end_over_the_start_eV": {"r²SCAN": 0.24, "HSE06": 0.29, "DD-PBE0": 0.33, "HISS": 0.66, "HSE06, relaxed": 0.25}, "barrier_eV": {"r²SCAN": 1.26, "HSE06": 1.31, "DD-PBE0": 1.31, "HISS": 1.52, "HSE06, relaxed": 1.29}, "barrier's_range_across_methods": {"eV": 0.26, "percent_of_their_mean": 19}, "zero-point_change_eV": -0.07, "rates": {"100 °C": {"prefactor_THz": 1200.0, "log10_of_the_rate_per_second": {"HSE06": -2.6, "DD-PBE0": -2.7, "HISS": -5.4, "HSE06, relaxed": -2.4}, "range_in_decades": 3.1, "H's_rate_over_D's": 1.9}, "250 °C": {"prefactor_THz": 740.0, "log10_of_the_rate_per_second": {"HSE06": 2.3, "DD-PBE0": 2.2, "HISS": 0.3, "HSE06, relaxed": 2.4}, "range_in_decades": 2.2, "H's_rate_over_D's": 1.6}, "400 °C": {"prefactor_THz": 630.0, "log10_of_the_rate_per_second": {"HSE06": 5.0, "DD-PBE0": 5.0, "HISS": 3.4, "HSE06, relaxed": 5.1}, "range_in_decades": 1.7, "H's_rate_over_D's": 1.5}}, "notes": ["At the saddle, in r²SCAN, the highest filled level lies over the conduction edge or within 0.3 eV of it, so in a larger cell the band may take its electrons.", "At the end, in r²SCAN, HSE06, HISS and relaxed HSE06, the highest filled level lies over the conduction edge or within 0.3 eV of it, so in a larger cell the band may take its electrons."]}]}], "note_on_the_runs": "A run of rough relaxations has up to four, with the time of all and the steps of the longest.", "run_times": ["rough r²SCAN relaxations of a search, in our DFT code, 11 runs (169 atoms): 115 to 427 s each on 8 vCPUs (AMD EPYC).", "rough r²SCAN bands, with their saddles and descents, in our DFT code, 54 runs (169 atoms): 82 to 1,959 s each on 8 vCPUs (AMD EPYC, Intel Xeon).", "r²SCAN saddle search and single point, in our DFT code, 6 runs (169 atoms): 253 to 332 s each on 8 vCPUs (AMD EPYC).", "single points in HSE06, DD-PBE0, HISS, with the search for lower states, in our DFT code, 10 runs (169 atoms): 37 to 97 s each on one H200.", "HSE06 saddle search and single point, in our DFT code, 5 runs (169 atoms): 28 to 36 s each on one H200.", "r²SCAN relaxation and single point, in our DFT code, 5 runs (169 atoms): 207 to 424 s each on 8 vCPUs (AMD EPYC).", "HSE06 relaxation and single point, in our DFT code, 5 runs (169 atoms): 22 to 29 s each on one H200.", "the whole cell's rough r²SCAN force constants, by finite differences, in our DFT code, 7 runs (169 atoms): 170 to 202 s each on one H200.", "single point with r²SCAN, then the RPA, in our DFT code, 4 runs (169 atoms): 89 to 101 s each on one H200.", "the whole cell's rough r²SCAN force constants, by finite differences, in our DFT code (169 atoms): 208 s on one H100.", "single points in r²SCAN, HSE06, DD-PBE0, HISS, with the search for lower states, in our DFT code, 2 runs (169 atoms): 50 to 51 s each on one H100."]}